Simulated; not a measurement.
{"formula": "Hf4AlC3", "space_group": "P6_3/mmc", "property": "optical response and colour of a metal", "method": {"name": "r²SCAN", "program": "dft", "known_error": "In our tests on 21 metals, its reflectance near 633 nm missed the measured one by 4 percentage points in the median, but by 19 to 28 in copper, TiN and AuAl₂, and in an earlier test by 38 in VN."}, "notes": ["The spectrum is that of independent particles, without local fields or spin–orbit coupling. The free electrons' damping isn't calculated, but taken as 0.1 eV. The transitions between bands are smeared by 0.1 eV, and their lifetimes, which would smooth peaks and dips, are left out.", "A reflectance is a flat surface's at normal incidence, and the colour is that of its mirror reflection in daylight. They and ε are means over polarisations. The film is free-standing and has that mean ε, and the sunlight is AM1.5G. The sphere is far smaller than the wavelength, and a value for a range is a mean over photon energy.", "The lowest plasmon is taken as the first energy at which ε₁ rises through zero with an ε₂ under 2, or under 5 if that zero is sharp. The strongest peak of energy loss can lie far higher. Over 8 eV ε₁ often grazes zero, so the plasmon can be many eV wide, and another zero could have counted. Its energy hasn't been tested against measurement."], "structure": {"cell": {"a": 3.287, "c": 24.914}, "sites": [["Hf", "4e", 0, 0, 0.1563], ["Hf", "4f", "1/3", "2/3", 0.0519], ["Al", "2c", "1/3", "2/3", 0.25], ["C", "2a", 0, 0, 0], ["C", "4f", "1/3", "2/3", 0.6097]], "relaxed_in": "r²SCAN", "starting_structure": "a calculated one from the Open Quantum Materials Database"}, "values": {"unscreened_plasma_energy_of_free_electrons_eV": 3.35, "least_unscreened_plasma_energy_over_polarisations_eV": 1.8, "polarisation_of_plasmon_and_onset": "across c", "lowest_plasmon_eV": 17.99, "interband_onset_eV": null, "reflectance_percent": {"450 nm": 42, "550 nm": 51, "633 nm": 50, "650 nm": 49}, "permittivity_at_633_nm": {"ε1": 6.3, "ε2": 20}, "interband_ε2": {"0.5 eV": 38, "0.75 eV": 27, "1 eV": 18, "1.25 eV": 20, "1.5 eV": 19, "2 eV": 21, "3 eV": 13, "5 eV": 8.3}, "colour_CIELAB": {"L*": 76, "a*": 0, "b*": 8, "C*": 8}, "sunlight_absorbed_by_an_opaque_piece_percent": 50, "daylight_through_a_10_nm_film_percent": 26, "width_of_hyperbolic_range_eV": 0.0, "absorption_of_a_small_sphere_in_water_um2_per_um3": {"400 to 700 nm": 15, "700 to 1350 nm": 5.8}, "mean_interband_ε2_from_800_to_2500_nm": 23}, "ground_state": {"method": "r²SCAN", "program": "dft", "energy_above_hull_meV_per_atom": 0, "magnetic_order": "none"}, "notes_on_the_results": {"notes": ["The free electrons' plasma energy is 3.35 eV (3.9 across c and 1.8 along c). The plasmon is given for light polarised across c, where the crystal conducts best. That polarisation's ε₁ first rises through zero at 1.06 eV, but with an ε₂ of 17 that is too damped to count as a plasmon. The lowest zero that is sharp, or has little loss, is the plasmon at 17.99 eV.", "Up to 8 eV, the mean ε₂ of the transitions between bands has a local peak of 9.7 at 4.7 eV. For light polarised across c, the ε₂ of the transitions between bands is already over 1 at 0.3 eV, the lowest energy that is looked at, so no onset is given. A clear window, in which it stays under 1 just above the plasmon, is looked for only where the plasmon lies under 5 eV.", "Between 0.5 and 5 eV, a small sphere of it in water absorbs with its most prominent peak at 4.00 eV, where its cross-section for each volume is 45 μm² per μm³ and ε is −1.3 + 7.5i for the polarisation that absorbs most. The sphere's plasmon needs ε₁ near −3.5 and a small ε₂.", "From 0.3 eV, the lowest energy that is looked at, to 1.05 eV, ε₁ is negative for one polarisation and positive for another, and that is the widest of several such stretches. But to count as hyperbolic it has to be larger in size than ε₂ in both, and no such range is 0.05 eV wide. Within that stretch it comes nearest at 0.73 eV, where ε is −15 + 31i across c and 14 + 30i along c."]}, "run_times": {"this_property": ["r²SCAN single point with independent-particle optics (16 atoms, 338 k-points, 112 empty bands): 69 min on 4 vCPUs (AMD EPYC)."]}}